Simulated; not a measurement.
{"formula": "Y4PdZn", "space_group": "F-43m", "property": "optical response and colour of a metal", "method": {"name": "r²SCAN", "program": "dft", "known_error": "In our tests on 21 metals, its reflectance near 633 nm missed the measured one by 4 percentage points in the median, but by 19 to 28 in copper, TiN and AuAl₂, and in an earlier test by 38 in VN."}, "notes": ["The spectrum is that of independent particles, without local fields or spin–orbit coupling. The free electrons' damping isn't calculated, but taken as 0.1 eV. The transitions between bands are smeared by 0.1 eV, and their lifetimes, which would smooth peaks and dips, are left out.", "A reflectance is a flat surface's at normal incidence, and the colour is that of its mirror reflection in daylight. They and ε are means over polarisations. The film is free-standing and has that mean ε, and the sunlight is AM1.5G. The sphere is far smaller than the wavelength, and a value for a range is a mean over photon energy. The dip is the lowest clear local minimum from 390 to 750 nm, and its place is only rough.", "The lowest plasmon is taken as the first energy at which ε₁ rises through zero with an ε₂ under 2, or under 5 if that zero is sharp. The strongest peak of energy loss can lie far higher. Over 8 eV ε₁ often grazes zero, so the plasmon can be many eV wide, and another zero could have counted. Its energy hasn't been tested against measurement."], "values": {"unscreened_plasma_energy_of_free_electrons_eV": 1.49, "lowest_plasmon_eV": 12.19, "interband_onset_eV": null, "reflectance_percent": {"450 nm": 59, "550 nm": 56, "633 nm": 55, "650 nm": 55}, "permittivity_at_633_nm": {"ε1": -1.8, "ε2": 19}, "dip_in_reflectance": {"wavelength_nm": 600, "reflectance_percent": 53}, "interband_ε2": {"0.5 eV": 66, "0.75 eV": 42, "1 eV": 28, "1.25 eV": 27, "1.5 eV": 22, "2 eV": 18, "3 eV": 7.5, "5 eV": 7.1}, "plasmonic_quality_−ε1/ε2_at_633_nm": 0.09, "colour_CIELAB": {"L*": 80, "a*": -2, "b*": -3, "C*": 4}, "sunlight_absorbed_by_an_opaque_piece_percent": 43, "daylight_through_a_10_nm_film_percent": 23, "absorption_of_a_small_sphere_in_water_um2_per_um3": {"400 to 700 nm": 20, "700 to 1350 nm": 5.8}, "mean_interband_ε2_from_800_to_2500_nm": 34}, "structure": {"cell": {"a": 13.533}, "sites": [["Y", "16e", 0.1099, 0.1099, 0.1099], ["Y", "24f", 0.3153, 0, 0], ["Y", "24g", 0.5597, 0.25, 0.25], ["Pd", "16e", 0.8964, 0.8964, 0.8964], ["Zn", "16e", 0.331, 0.331, 0.331]], "relaxed_in": "r²SCAN", "starting_structure": "a calculated one from the Alexandria database"}, "ground_state": {"method": "r²SCAN", "program": "dft", "energy_above_hull_meV_per_atom": 24, "magnetic_order": "none"}, "notes_on_the_results": {"notes": ["The mean ε₁ first rises through zero at 1.10 eV, but with an ε₂ of 26 that is too damped to count as a plasmon. The lowest zero that is sharp, or has little loss, is the plasmon at 12.19 eV.", "The mean ε₂ of the transitions between bands is already over 1 at 0.3 eV, the lowest energy that is looked at, so no onset is given. A clear window, in which it stays under 1 just above the plasmon, is looked for only where the plasmon lies under 5 eV.", "The absorption of a small sphere of it in water has no strong, clear peak between 0.5 and 5 eV, but rises to 68 μm² per μm³ by 5 eV. The sphere's plasmon needs ε₁ near −3.5 and a small ε₂."]}, "run_times": {"this_property": ["r²SCAN single point with independent-particle optics (24 atoms, 5×5×5 k-mesh, 419 bands, k·p interpolation between the k-points): 8.0 min on 4 vCPUs (Intel Xeon)."]}}